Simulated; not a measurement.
{"material": "amorphous SiO₂/largely crystalline HfO₂ with an oxide layer of 50% Al and 50% Ga", "family": "dipole layers between amorphous silica and largely crystalline hafnia", "design": {"dopant": "Ga", "codopant": "Al", "share": 50}, "added_cations_1e14_per_cm2": {"Al": 3.63, "Ga": 3.63}, "method": "Learned potentials made this structure. NEP89 quenched the two films, and PET-MAD relaxed them, and then, with every mass set to 25 u, melted the middle of the stack at 5000 K, held it at 3200 K for 4.5 ps, cooled it to 1400 K in 9 ps and then to 100 K, and relaxed it. r²SCAN in our DFT code at 500 eV (PAW, Γ point, dipole correction) then relaxed it for up to 12 steps, towards 0.12 eV/Å. Atoms tagged 0 stayed where the potentials put them, and those tagged 2 moved as one body. The undoped stacks' and crystalline oxides' values were calculated beforehand in our DFT code, with the same PAW files. A threshold shift is the vacuum step of a blank, which is the same stack with a layer of HfO₂, less this stack's.", "check_against_measurements": {"summary": "This method missed its check against measured shifts twice. At first, against the stack with no layer, only three of La, Al, Y, Mg and Sc had the right sign, where four were asked. The blank was brought in after that, and Ti, Ta, Sr and three lanthanides were tried, the last with Y standing in for them in the melt. Differences between layers were then 0.32 V off (root mean square), where 0.25 was allowed and predicting no change gives 0.44. Against the blank, ten of the 11 shifts were too negative, and two of the three measured as positive weren't reproduced. The most negative shift was about twice the largest reported for it, and for the four new elements with negative measured shifts, differences were no better than predicting none. So the check supports a large change's direction, and not its size. Most measured doses are unknown, and two values are inferred from abstracts. The other elements, and the gap, thickness and energy, are unchecked.", "properties": {"threshold shift": {"bar": "missed, with differences between layers 0.32 V off, where 0.25 was allowed and predicting no change gives 0.44, and two of three measured positive shifts not reproduced", "least_change_taken_as_resolved": "0.75 V"}}}, "limits": "There is no silicon channel, gate metal or fixed charge, and the layer was put at the interface by hand. The potentials have no explicit long-range electrostatics. PET-MAD's energies favour large dipoles more than r²SCAN's do, so it probably exaggerates differences between layers. The slab's free faces can set its gap. The melt's height is fixed by an assumed volume for each oxide, which the added thickness mostly repeats.", "zero_of_the_shifts": "The blank only adds HfO₂ to HfO₂, which should shift nothing, yet its vacuum step lies 0.26 ± 0.05 V from that of the stack with no layer, for an unknown cause. So the zero of these shifts is unsure by about that much, and those from the blank were mostly more negative than the measured ones.", "cells": 128, "threshold_shift_V": {"mean": 0.173, "standard_error": 0.076}, "added_thickness_angstrom": {"mean": 2.043, "standard_error": 0.023}, "slab_gap_r2SCAN_plus_HSE06_opening_eV": {"mean": 4.886, "standard_error": 0.055}, "energy_per_cation_from_crystalline_oxide_eV": {"mean": 0.372, "standard_error": 0.029}, "single_cells_shifts_V": [0.36, 0.43, 0.3, -1.42, 0.03, 0.17, 0.27, -0.12, -0.12, -0.75, -1.01, -0.37, 0.29, -0.28, 0.24, -0.46, -2.07, 0.23, -0.26, 1.83, 0.71, 0.83, -0.01, -0.34, -0.29, 1.19, 0.75, -0.29, 1.11, 1.72, -2.42, 0.23, -0.04, 0.76, 0.61, -0.6, 0.27, 1.41, -0.21, -0.55, 1.73, -0.8, 0.67, -0.54, -0.17, 0.3, 0.77, 1.65, -1.39, -0.18, -0.84, 1.28, 1.51, 0.97, 1.18, -0.22, -0.35, -0.33, 0.39, -0.76, -0.34, 0.21, -0.14, 0.27, 0.06, -0.78, -1.28, -1.1, 0.81, -0.38, -1.4, 1.23, 0.63, -0.32, -0.58, 0.21, -0.29, -0.12, -0.25, 0.7, 0.28, 0.82, 0.37, -0.84, 0.09, 1.09, -0.15, 1.08, 0.58, 0.69, 0.87, 0.46, 0.51, 0.57, 0.19, 2.04, -0.43, 0.56, 0.89, -0.62, -0.98, -1.44, 1.67, 0.33, 2.31, -0.78, 0.4, 1.44, 0.25, -0.05, 0.87, -1.17, 1.58, 0.63, 1.23, 0.94, -0.61, -0.23, -0.41, -0.4, -0.08, -0.2, 1.34, -0.7, 0.14, 1.25, 1.66, -0.11], "report": "Means over 128 cells, each ± its standard error. Learned potentials melted, quenched and relaxed them, and r²SCAN relaxed their middles further.\nThreshold shift from the blank: +0.17 ± 0.08 V. Single cells scatter by 0.86 V, with quartiles of −0.34, +0.20 and +0.75 V.\nThat is a dipole of +0.06 ± 0.03 D for each added cation, counted positive where the hafnia's side is positive.\nFrom the stack with no layer, the shift would be +0.44 ± 0.08 V. The check against measurements didn't settle which zero is better.\nFormal ionic charges on the same atoms, with no electronic screening, would give +0.03 ± 0.26 V from the blank.\nIn 4 of the cells, HSE06 at fixed atoms moves the shift by −0.02 ± 0.02 V. That isn't included.\nMeasured with Al alone, in other stacks: +40 mV for each 10¹⁴/cm² (Suarez-Segovia et al., IEEE Electron Device Letters), and +0.12 V for 0.56 nm of its oxide (Zheng et al., IEEE Transactions on Electron Devices, 2022).\nNo measured shift was compared for Ga.\nAl: effective coordination number 4.1, with Al–O bonds of 1.79 Å. Of its oxygens, 36% also bind Si and 59% Hf. Its depths have a standard deviation of 1.8 Å.\nGa: effective coordination number 4.0, with Ga–O bonds of 1.87 Å. Of its oxygens, 34% also bind Si and 59% Hf. Its depths have a standard deviation of 1.9 Å.\nAgainst the stack with no layer, Si–O–Si bridges change by −2.1 ± 0.2 a cell, and oxygens on just one Si by +4.2 ± 0.3. Against the blank, whose HfO₂ itself opens about two bridges, they change by −0.0 ± 0.2 and +0.1 ± 0.4.\nThickness added to the stack with no layer: +2.04 ± 0.02 Å. The melt was held 1.98 Å taller, by an assumed 27.2 Å³ for each added cation with its oxygen, so this thickness mostly repeats an input.\nGap of the whole slab: 4.89 ± 0.05 eV, against 5.09 in the blank. It is r²SCAN's mean of 3.80 eV, plus the 1.09 eV that HSE06 adds in 4 of the cells.\nIn r²SCAN the highest filled state lies 95% on O, with 27% in the two unmelted outer layers. In r²SCAN the lowest empty state lies 46% on O, 43% on Hf, 8% on Ga, with 51% in the two unmelted outer layers. A state's shares are as our DFT code divides it among the atoms, and another division would give other shares.\nEnergy to take in a cation from Al₂O₃ (space group 167, relaxed in r²SCAN in VASP) and Ga₂O₃ (space group 12, relaxed in r²SCAN in VASP): +0.37 ± 0.03 eV. It includes what the fast quench leaves in the glass.\nr²SCAN's root mean square force on the melted atoms was 0.18 eV/Å before it relaxed them. The largest force left in a cell has a median of 0.10 eV/Å, and is at most 1.08.", "run_times": ["melt and quench of 2 cells with the learned potential PET-MAD, 64 runs (164 atoms): 2,013 to 5,082 s each on 4 vCPUs (AMD EPYC, Intel Xeon).", "r²SCAN relaxation in our DFT code, 128 runs (164 atoms): 107 to 628 s each on 16 vCPUs (AMD EPYC, Intel Xeon).", "HSE06 single point in our DFT code, 4 runs (164 atoms): 346 to 918 s each on 16 vCPUs (AMD EPYC, Intel Xeon)."]}